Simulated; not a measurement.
{"formula": "Rb3LaF6", "space_group": "C2/m", "property": "refractive index and optical absorption", "method": {"name": "r²SCAN by independent particles, moved to HSE06's gap, without excitons, local fields, phonons or spin–orbit coupling", "program": "dft", "known_error": "In our tests on 54 crystals with direct gaps over 1.2 eV, it missed the refractive index measured below the gap by 3% on average, while Abbe numbers were about a quarter too high, and absorption near the edge was often only half the measured."}, "notes": ["r²SCAN misplaces the f levels of La, so the transitions from or to them are unreliable.", "The onsets rest on HSE06's gap, which is too narrow in such halides, and leave out excitons, which lower a real edge and so take back part of that error. In our tests on five, that gap lay from 1.5 eV under the measured edge of absorption to 0.3 above it.", "The remaining notes are on the crystal's structure and ground state.", "The gap of a halide in r²SCAN is typically 25 to 35% too narrow, by our tests."], "values": {"refractive_index_at_long_wavelengths": 1.42, "electronic_permittivity": 2.02, "refractive_index_at_589_nm": 1.43, "birefringence_at_long_wavelengths": 0.005, "birefringence_at_589_nm": 0.005, "abbe_number": 86, "onset_of_direct_absorption_at_1_per_μm_eV": 8.26, "onset_above_band_gap_eV": 0.45, "onset_of_direct_absorption_at_10_per_μm_eV": 9.22, "direct_absorption_at_589_nm_per_μm": 0, "efficiency_of_an_ideal_solar_cell_0.5_μm_thick_by_direct_absorption_percent": 0.0}, "structure": {"cell": {"a": 11.75, "b": 6.83, "c": 6.876, "beta": 124.61}, "sites": [["Rb", "2a", 0, 0, 0], ["Rb", "4i", 0.2479, 0, 0.7198], ["La", "2d", 0, 0.5, 0.5], ["F", "4i", 0.2792, 0, 0.1503], ["F", "8j", 0.0754, 0.2653, 0.3516]], "relaxed_in": "r²SCAN", "starting_structure": "a calculated one from the Alexandria database"}, "ground_state": {"method": "r²SCAN", "program": "dft", "energy_above_hull_meV_per_atom": 55, "magnetic_order": "none"}, "notes_on_the_results": {"notes": ["Every transition is moved up by 1.23 eV, which makes the least direct gap 7.81 eV, as in HSE06. That is also its band gap, to within 0.02 eV.", "The transition across r²SCAN's least direct gap, at Γ, is weak: its Kane energy 2|p|²/m is 0.16 eV, as a mean over polarisations. The first transition at that point whose mean Kane energy is 1 eV or more lies 0.54 eV higher.", "Direct absorption that is under 1 per μm, but can still matter in a thick piece, begins at the least direct gap of 7.81 eV.", "The polarisations' onsets lie close together: their spread, from where one reaches 1 per μm to where all do, is 0.06 eV.", "Up to 15 eV, the mean ε₂, smoothed by 0.1 eV, has peaks of 1.0 at 9.6 eV, 2.6 at 10.6 eV and 1.7 at 14.5 eV.", "The remaining notes are on the crystal's structure and ground state.", "Another structure of this formula, one from Alexandria in space group P2_1/c, lies 11 meV per atom below the crystal."]}, "run_times": {"this_property": ["HSE06 single point with band energies (10 atoms, 3×3×3 k-mesh, bands at 6 k-points): 13 s on 16 vCPUs (Intel Xeon).", "r²SCAN single point with independent-particle optics (10 atoms, 4×4×4 k-mesh, 102 bands, k·p interpolation between the k-points): 54 s on 4 vCPUs (Intel Xeon).", "r²SCAN single point with independent-particle optics (10 atoms, 4×4×4 k-mesh, 1 k-point for the optics, 43 empty bands): 16 s on 4 vCPUs (Intel Xeon).", "Together these used 8.1 vCPU-minutes."]}}